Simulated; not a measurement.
{"material": "amorphous As₃₉Se₆₁", "nominal_atomic_percent": {"As": 39.0, "Se": 61.0}, "how_its_cells_were_made": "A learned potential (a NEP) cooled 6 melts of about 100 atoms (starting temperature 1200 K) at 0.7 K/ps, under 0.3 GPa, and another, PET-MAD, annealed them. VASP, in r²SCAN+rVV10 without spin, then relaxed each glass's atoms and volume at 0 K. The melts were cooled under a load, which was chosen to bring six trial glasses near their measured densities. So fast a quench leaves more disorder than a real glass has, and the composition may really crystallise or unmix.", "cells": 6, "density": {"method": "The volume that VASP's r²SCAN+rVV10 gave after the learned potential's quench.", "known_error": "It was about 4% under the measured density in 32 chalcogenide glasses and films.", "g_per_cm3": 4.41}, "thermal_conductivity": {"method": "Calculated by the harmonic theory of Allen and Feldman, in r²SCAN+rVV10 without spin, by our plane-wave PAW DFT code. That relaxed each cell's atoms again at its volume, to 0.003 eV/Å, and found its force constants by perturbation theory, at 300 eV and Γ. They were interpolated to 4×4×4 wavevectors, with the long-ranged forces of the Born charges. Those forces are left out in cell 1, where the filled and empty levels at that k-point, which may be a defect's, lie within 0.5 eV, and the levels there are smeared by 0.05 eV. A mode's diffusivity sums its couplings to the others by the heat flux, and we gave that sum's delta function a Gaussian's standard deviation of 0.37 to 0.39 meV, which is four spacings of the lower half of the modes. The modes have Bose–Einstein statistics, and the structure is frozen at every temperature. Anharmonicity, the long free paths of sound waves, any electrons' heat and a film's interfaces are left out.", "known_error": "It usually reads low, and it failed its check on changes. For about 35 chalcogenide glasses and films at room temperature, it gave a median of about 0.75 of the measured value, and 0.6 to 1.15 for eight in ten. Most bulk selenides read about 0.7, as did Ge₂Sb₂Te₅, the best-measured film, while one laboratory's films and two Te-rich glasses mostly read high. It followed the changes among bulk Ge–Ga–Se glasses, but among like tellurides it did worse than assuming none. Other temperatures are unchecked, and many such glasses soften or crystallise below 600 K.", "numerical_tests": "In tests on about ten chalcogenide cells, another k-point moved the value at 300 K by up to 4%, and the recommended 500 eV by about 1% at most. Leaving out the Born charges' forces lowered it by 2 to 6%. VASP's force constants, with our own sum, gave 7% more in one cell. Twice the atoms moved GeSe₂'s by −1 ± 3%.", "cautions": ["Some of these results are doubtful; see the notes after them."], "at_300_k_w_per_m_k": 0.147, "its_standard_error_over_the_cells": 0.003, "by_cell_at_300_k_w_per_m_k": {"1": 0.147, "2": 0.154, "3": 0.149, "4": 0.142, "5": 0.152, "6": 0.137}, "thermal_diffusivity_at_300_k_mm2_per_s": 0.109, "by_temperature_w_per_m_k": {"100 K": 0.13, "150 K": 0.139, "200 K": 0.143, "250 K": 0.146, "300 K": 0.147, "400 K": 0.148, "500 K": 0.149, "600 K": 0.149}, "notes_on_the_results": {"cautions": ["In cells 2 and 3, some interpolated modes away from Γ are imaginary, and are left out."]}}, "minimum_thermal_conductivity": {"method": "Cahill and Pohl's formula, for comparison, with the speeds of sound from Voigt's averages of VASP's r²SCAN+rVV10 elastic constants. For those a learned potential proposed how the ions follow a strain.", "known_error": "It reads high. For about 35 chalcogenides, the value at 300 K was a median 1.3 times the measured one, and 1.1 to 2.1 for eight in ten. Such cells' Young's moduli average about 14% under the measured ones, so the speeds are probably a little low.", "longitudinal_and_transverse_speeds_km_per_s": [2.16, 1.14], "at_300_k_w_per_m_k": 0.26, "at_high_temperature_w_per_m_k": 0.26}, "thermodynamics": {"method": "Our harmonic sums over the same r²SCAN+rVV10 modes of our DFT code, at constant volume.", "known_error": "They weren't checked against measurements. They leave out anharmonicity, expansion, the glass transition and the configurational entropy.", "heat_capacity_j_per_g_k": {"100 K": 0.226, "150 K": 0.269, "200 K": 0.289, "250 K": 0.3, "300 K": 0.306, "400 K": 0.313, "500 K": 0.316, "600 K": 0.318}, "vibrational_entropy_at_300_k_j_per_k_and_mole_of_atoms": 42.1, "zero_point_energy_mev_per_atom": 26.0}, "vibrations": {"method": "Our sums over the same harmonic r²SCAN+rVV10 modes and Allen–Feldman diffusivities of our DFT code, with the cells pooled. A participation ratio is 1 where all atoms share a mode's energy equally.", "known_error": "They weren't checked against measurements. In four cells of various glasses, VASP's wavenumbers agreed within about 5 cm⁻¹ (root mean square). So small a cell describes the lowest band poorly, and overstates a localised mode's participation ratio.", "columns": ["per cent of the modes", "their mean diffusivity in mm²/s", "per cent of the conductivity at 300 K", "their mean participation ratio at Γ", "per cent of the infrared intensity at Γ, by the Born charges of cells 2, 3, 4, 5 and 6"], "by_wavenumber_per_cm": {"0 to 20": [3.2, 0.405, 12.4, 0.42, 0.2], "20 to 40": [9.7, 0.266, 24.8, 0.51, 0.9], "40 to 60": [10.8, 0.188, 19.5, 0.47, 1.8], "60 to 80": [10.3, 0.133, 13.2, 0.44, 2.6], "80 to 100": [9.4, 0.103, 9.2, 0.4, 3.2], "100 to 120": [8.5, 0.073, 5.9, 0.35, 3.5], "120 to 140": [5.4, 0.038, 2.0, 0.23, 2.4], "140 to 160": [3.2, 0.016, 0.5, 0.12, 3.5], "160 to 180": [0.7, 0.02, 0.1, 0.06, 2.0], "180 to 200": [1.9, 0.02, 0.3, 0.09, 11.8], "200 to 220": [6.9, 0.045, 2.7, 0.18, 32.1], "220 to 240": [10.1, 0.047, 4.1, 0.26, 18.5], "240 to 260": [10.5, 0.035, 3.1, 0.24, 9.8], "260 to 280": [8.3, 0.027, 1.9, 0.19, 6.2], "280 to 300": [1.1, 0.01, 0.1, 0.07, 1.3]}}, "dielectric_response": {"method": "Perturbation theory in r²SCAN+rVV10 by our DFT code, on one shifted k-point, with the ions' part from the harmonic modes at Γ. One soft mode can dominate that part in a cell, so these are medians over cells 2, 3, 4, 5 and 6.", "known_error": "These weren't checked against measurements, and defect levels in a quenched cell's gap can inflate them. In 99 chalcogenide cells the electronic constant was a median 6% above that of a method in VASP, and the static one 9%. In cells 3, 4, 5 and 6, the program warned that the k-points may be too few for this response.", "electronic_dielectric_constant": 8.52, "static_dielectric_constant": 12.5, "mean_born_charges_e": {"As": 1.7, "Se": -1.1}}, "run_times": ["r²SCAN+rVV10 relaxation, perturbation theory and Allen–Feldman sums in our DFT code (98 atoms): 816 s on 16 vCPUs (AMD EPYC).", "r²SCAN+rVV10 relaxation, perturbation theory with a field and Allen–Feldman sums in our DFT code, 5 runs (98 to 102 atoms): 1,028 to 1,281 s each on 16 vCPUs (AMD EPYC)."]}